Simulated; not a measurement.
{"formula": "KCuUTe3", "space_group": "Cmcm", "property": "band gap", "method": {"name": "HSE06, without phonons or spin–orbit coupling", "program": "dft", "known_error": "We have no test on such magnets, and in our tests on four magnetic dioxides of actinides HSE06 missed the measured gap by 0.3 eV on average."}, "notes": ["Whether the gap is direct is judged in the zone of the magnetic cell, which is twice as large as the crystal's primitive cell and folds its bands.", "Spin–orbit coupling, which is left out, splits a partly filled f shell, and may change this gap markedly.", "The remaining notes are on the crystal's structure and ground state.", "A partly filled 5f shell has several states in r²SCAN, and a calculation can end in one that is up to 0.1 eV per atom above the lowest, with another gap and another ranking of the magnetic orders.", "The ground state's moments on uranium are the spins alone, without the orbital moments that spin–orbit coupling brings. The real moments on uranium, and their order, may be quite different, or they may vanish.", "r²SCAN+rVV10 can choose the wrong magnetic order, or give one to a crystal that really has none."], "caution": "The crystal's structure or ground state is in some doubt; see the notes after the results.", "values": {"band_gap_eV": 1.57, "gap_type": "indirect", "least_direct_gap_eV": 1.73, "band_gap_with_spin_orbit_eV": null}, "structure": {"cell": {"a": 4.321, "b": 15.327, "c": 11.408}, "sites": [["K", "4c", 0, 0.2527, 0.25], ["Cu", "4c", 0, 0.533, 0.25], ["U", "4a", 0, 0, 0], ["Te", "4c", 0, 0.9321, 0.25], ["Te", "8f", 0, 0.3664, 0.5657]], "relaxed_in": "r²SCAN+rVV10", "starting_structure": "a calculated one from the Alexandria database"}, "ground_state": {"method": "r²SCAN+rVV10", "program": "dft", "energy_above_hull_meV_per_atom": 0, "band_gap_eV": 0.53, "band_gap_with_spin_orbit_eV": 0.43, "magnetic_order": "antiferromagnetic"}, "notes_on_the_results": {"notes": ["HSE06 with spin–orbit coupling isn't set up here for magnets. The change that the coupling makes in r²SCAN+rVV10 would leave a gap of 1.47 eV, but what it does to this partly filled shell there needn't hold in HSE06.", "The remaining notes are on the crystal's structure and ground state.", "The ground state's band edges weren't searched for again with spin–orbit coupling, so its gap with that may be too wide."]}, "run_times": {"this_property": ["HSE06 single point with band energies, with its SCF unconverged (24 atoms, 12 k-points, bands at 7 k-points, spin-polarised): 5.7 min on 32 vCPUs (Intel Xeon).", "HSE06 single point with band energies, 2 runs (24 atoms, 12 k-points, bands at 7 k-points, spin-polarised): 30 to 76 min each on 32 vCPUs (Intel Xeon).", "PBEsol+U single point, 2 runs (24 atoms, 4 k-points, spin-polarised): 78 s to 8.8 min each on 4 vCPUs (Intel Xeon).", "PBEsol+U search for the lowest filling of the orbitals (24 atoms, 4 k-points, spin-polarised, light settings): 19 min on 4 vCPUs (Intel Xeon).", "Together these used 62 vCPU-hours."]}}